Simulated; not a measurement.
{"material": "P-3m1 Ca(OH)₂(0001) on Im-3m Ta(110)", "what": "A dielectric film's permittivity, and the inverse capacitance of its ideal interface, calculated in r²SCAN+rVV10", "check_against_measurements": "The interface capacitance from this method failed its check against measurements, so it is only an ideal, abrupt interface's and shouldn't be taken for a real device's. On six measured capacitors it did worse than guessing, being about 60 m²/F too low for two of amorphous Al₂O₃, for which sapphire stood in, and from 7 too low to 9 too high for the others. The permittivities were far better than guessing, but also missed the bars that were set beforehand: the static one through a few crystals with soft modes, and the electronic one narrowly.", "cell": {"method": "Both lattices are from r²SCAN+rVV10 in VASP, and the electrode is strained to fit the film. This is the pair's smallest fit, whose faces needn't be those that would grow. The learned potential PET-MAD, with D3's dispersion, relaxed 32 placings and chose the endings and how the two lie. r²SCAN+rVV10 in our DFT code then relaxed the stack to 0.01 eV/Å, within any symmetry that it nearly had, and with the electrode's last 3 Å held where that potential left it. The DFT runs have no spin. It wasn't searched for unstable modes, and nothing tests whether the two would react.", "film": {"bulk_lattice_lengths_A": [3.573, 3.573, 4.729], "atoms": 150, "thickness_between_outer_atoms_A": 23.1, "plane_at_the_interface_before_relaxing": "6 H"}, "electrode": {"bulk_lattice_lengths_A": [3.294, 3.294, 3.294], "atoms": 45, "thickness_between_outer_atoms_A": 9.8, "plane_at_the_interface_before_relaxing": "9 Ta", "strain_in_the_plane": "+0.9% and −4.8%"}, "shortest_distance_across": "2.20 Å, from the electrode's Ta to the film's O"}, "definitions": "The permittivity is along the film's normal. For a film of thickness t, 1/C per area is t/(ε ε₀) plus this one interface's inverse capacitance, and a capacitor's other interface adds its own. t counts from where the film would begin if all its atoms had the density of its middle, and each Å by which that plane is moved into the film adds 11.29/ε m²/F. A negative value only means that the film acts thinner than t. The added oxide thickness is the same quantity in Å of SiO₂. The electrode's imperfect screening is included. A small part of that, the Fermi level's rise within its bands, was worked out from its levels outside the program. Here t counts from 1.22 Å above the electrode's highest atom. Our DFT code's own output counts t from the input's dielectric_boundary, midway between the two sides, and lacks that small part, so it prints another value.", "with_relaxed_ions": {"method": "r²SCAN+rVV10, on 4×3 k-points with 0.15 eV of Gaussian smearing. A charged sheet over the film draws in 3×10¹² holes per cm², and the values come from a straight line through the potential's change in the film. The ions relax in its field, at 0 K, with the film free along its normal and in shear but clamped in its plane. Constant forces cancel those that the first relaxation left. Electrons were tried first, with frozen ions, and gave no value.", "program": "Our DFT code (PAW, 500 eV)", "known_error": "The permittivity was a median of 4% from measurements at room temperature, on 39 crystals, but four of the five measured above 30 came out 18 to 110% too high. The inverse capacitance failed its check, and in trials on about 40 stacks a thicker film, a tighter relaxation or an electrode's finer k-mesh moved it by up to 0.8 m²/F, but for one that then fell into another structure.", "warnings": ["Some of these results are doubtful; see the notes after them."], "errors_from_the_lines_bend_and_any_leak_alone": {"permittivity": 0.1, "inverse_capacitance_m2_per_F": 1.0}, "static_permittivity": 4.33, "inverse_interface_capacitance_m2_per_F": -7.3, "added_oxide_thickness_A": -2.5, "notes_on_the_results": {"warnings": ["The gate stack's results may be inaccurate because the permittivity varies by 3.0% near the middle of the film. Use a thicker film of one material."]}}, "with_frozen_ions": {"method": "r²SCAN+rVV10, on 4×3 k-points with 0.15 eV of Gaussian smearing. A charged sheet over the film draws in 3×10¹² holes per cm², and the values come from a straight line through the potential's change in the film. The ions are frozen. Electrons were tried first, with frozen ions, and gave no value.", "program": "Our DFT code (PAW, 500 eV)", "known_error": "The permittivity was 5% too high on average, against 36 measured crystals. This inverse capacitance wasn't compared with measurements. A k-mesh twice as fine moved it by up to 0.3 m²/F on ten electrodes. VASP repeated it within 0.5 on five of the six stacks that had a value in both codes.", "errors_from_the_lines_bend_and_any_leak_alone": {"permittivity": 0.007, "inverse_capacitance_m2_per_F": 0.2}, "electronic_permittivity": 2.49, "inverse_interface_capacitance_m2_per_F": -2.5, "added_oxide_thickness_A": -0.9}, "bulk_crystal": {"method": "The dielectric response of the film's bulk crystal in r²SCAN+rVV10, along the film's normal, at 0 K and in a fixed cell", "program": "our DFT code", "known_error": "Against measurements, the electronic value was 5% too high on average (41 crystals). The static one was a median of 5% off (43), but up to 60% too high where a mode is soft, and over three times too high in rutile.", "warnings": ["Some of these results are doubtful; see the notes after them."], "pressure_at_this_lattice_GPa": 0.1, "static_permittivity": 4.34, "electronic_permittivity": 2.49, "notes_on_the_results": {"warnings": ["The static dielectric tensor may be off by 0.2% because a polar mode is soft. Rerun with .accuracy('high') and without any SCF tolerance, then compare the two tensors."]}}, "structure": {"about": "As relaxed above. The first 150 atoms are the film's.", "cell_in_the_plane_A": [[-7.145, 0.0], [1.786, -9.282]], "symbols": "H O Ca O H H O Ca O H H O Ca O H H O Ca O H H O Ca O H H O Ca O H H O Ca O H H O Ca O H H O Ca O H H O Ca O H H O Ca O H H O Ca O H H O Ca O H H O Ca O H H O Ca O H H O Ca O H H O Ca O H H O Ca O H H O Ca O H H O Ca O H H O Ca O H H O Ca O H H O Ca O H H O Ca O H H O Ca O H H O Ca O H H O Ca O H H O Ca O H H O Ca O H H O Ca O H Ta Ta Ta Ta Ta Ta Ta Ta Ta Ta Ta Ta Ta Ta Ta Ta Ta Ta Ta Ta Ta Ta Ta Ta Ta Ta Ta Ta Ta Ta Ta Ta Ta Ta Ta Ta Ta Ta Ta Ta Ta Ta Ta Ta Ta", "positions_A": "-1.79 -5.13 40.49; -1.79 -5.13 39.53; -3.58 -6.16 38.40; -3.58 -4.10 37.25; -3.57 -4.10 36.29; -1.79 -5.13 35.74; -1.79 -5.13 34.77; -3.58 -6.16 33.63; -3.58 -4.10 32.49; -3.57 -4.10 31.53; -1.79 -5.14 30.98; -1.79 -5.13 30.02; -3.58 -6.16 28.88; -3.58 -4.10 27.73; -3.56 -4.13 26.77; -1.77 -5.17 26.23; -1.79 -5.14 25.26; -3.58 -6.17 24.12; -3.60 -4.11 23.01; -3.52 -4.17 22.05; -1.52 -5.27 21.58; -1.78 -5.25 20.65; -3.62 -6.26 19.66; -3.44 -4.32 18.50; -3.30 -4.38 17.53; -3.58 -2.04 40.49; -3.58 -2.04 39.53; -5.36 -3.07 38.39; -5.36 -1.00 37.25; -5.36 -1.00 36.29; -3.58 -2.04 35.74; -3.58 -2.04 34.77; -5.36 -3.07 33.63; -5.36 -1.00 32.49; -5.36 -1.00 31.53; -3.59 -2.04 30.98; -3.58 -2.04 30.02; -5.37 -3.07 28.87; -5.37 -1.00 27.73; -5.34 -0.99 26.77; -3.61 -2.07 26.24; -3.60 -2.04 25.28; -5.38 -3.07 24.11; -5.38 -1.02 22.96; -5.28 -0.75 22.04; -4.00 -2.26 21.51; -3.79 -2.22 20.57; -5.38 -3.23 19.07; -5.24 -1.23 17.91; -5.03 -0.38 17.39; -5.36 -5.13 40.49; -5.36 -5.13 39.53; 0.00 -6.16 38.40; 0.00 -4.10 37.25; 0.00 -4.10 36.29; -5.36 -5.13 35.74; -5.36 -5.13 34.77; 0.00 -6.16 33.63; 0.00 -4.10 32.49; -0.01 -4.09 31.53; -5.37 -5.12 30.98; -5.37 -5.13 30.01; -0.01 -6.16 28.87; -0.01 -4.10 27.73; -0.03 -4.06 26.77; -5.41 -5.10 26.22; -5.38 -5.13 25.25; -0.01 -6.16 24.11; -0.01 -4.11 22.94; -0.07 -3.77 22.04; -5.79 -4.92 21.31; -5.56 -5.23 20.43; -0.16 -6.28 19.26; -0.23 -4.12 17.94; -1.14 -4.39 17.61; 0.00 -2.03 40.49; 0.00 -2.04 39.53; -1.79 -3.07 38.40; -1.79 -1.00 37.25; -1.79 -1.01 36.29; 0.00 -2.03 35.74; 0.00 -2.04 34.77; -1.79 -3.07 33.63; -1.79 -1.00 32.49; -1.80 -1.01 31.53; 0.00 -2.03 30.98; -0.01 -2.03 30.01; -1.79 -3.07 28.88; -1.80 -1.00 27.74; -1.82 -1.01 26.77; 0.01 -1.98 26.22; -0.01 -2.02 25.25; -1.81 -3.07 24.14; -1.81 -1.02 23.00; -1.81 -1.01 22.04; -6.72 -1.84 21.21; 0.09 -2.13 20.35; -1.87 -3.11 19.64; -2.00 -1.19 18.45; -2.14 -1.27 17.48; 0.00 -8.22 40.49; 0.00 -8.22 39.53; -3.58 0.03 38.40; -1.79 -7.19 37.25; -1.79 -7.19 36.29; 0.00 -8.22 35.74; 0.00 -8.22 34.77; -3.58 0.03 33.63; -1.79 -7.19 32.49; -1.79 -7.20 31.53; 0.00 -8.22 30.98; -0.01 -8.22 30.02; -3.58 0.03 28.88; -1.80 -7.19 27.73; -1.80 -7.23 26.77; 0.04 -8.22 26.22; 0.00 -8.22 25.26; -3.58 0.02 24.14; -1.79 -7.21 23.01; -1.76 -7.29 22.05; 0.34 -8.25 21.33; 0.05 -8.33 20.41; -3.65 -0.12 19.57; -2.02 -7.38 18.52; -2.05 -7.47 17.54; -3.58 -8.22 40.49; -3.58 -8.22 39.53; -7.15 0.03 38.39; -5.36 -7.19 37.25; -5.36 -7.19 36.29; -3.58 -8.22 35.74; -3.58 -8.22 34.77; 0.00 0.03 33.63; -5.36 -7.19 32.49; -5.36 -7.18 31.53; -3.59 -8.22 30.98; -3.58 -8.22 30.02; -0.01 0.03 28.87; -5.37 -7.19 27.73; -5.37 -7.15 26.77; -3.64 -8.22 26.22; -3.60 -8.23 25.26; -0.02 0.03 24.09; -5.37 -7.21 22.91; -5.45 -6.83 22.03; -4.24 -8.35 21.35; -3.84 -8.46 20.48; -0.10 -0.09 18.96; 1.45 -7.16 17.83; -4.92 -6.70 17.40; -5.06 -1.87 6.00; -4.77 -3.41 8.28; -5.06 -1.88 10.67; -4.79 -3.39 13.09; -5.10 -1.81 15.72; -0.50 -0.84 6.00; -0.20 -2.38 8.28; -0.49 -0.84 10.64; -0.21 -2.40 13.05; -0.48 -0.85 15.23; -2.48 -2.90 6.00; -2.19 -4.44 8.28; -2.48 -2.91 10.64; -2.21 -4.43 13.04; -2.54 -2.90 15.32; -4.47 -4.96 6.00; -4.17 -6.51 8.28; -4.49 -4.96 10.67; -4.16 -6.51 13.03; -4.54 -4.93 15.30; 0.10 -3.93 6.00; 0.39 -5.48 8.28; 0.10 -3.93 10.69; 0.39 -5.47 13.15; 0.06 -3.93 15.77; -1.89 -5.99 6.00; -1.59 -7.54 8.28; -1.88 -5.98 10.66; -1.58 -7.54 13.02; -1.84 -5.99 15.29; -3.87 -8.06 6.00; -5.36 -0.32 8.28; -3.88 -8.04 10.64; -5.35 -0.33 13.05; -3.81 -8.04 15.30; 0.70 -7.02 6.00; 0.99 -8.57 8.28; 0.68 -7.02 10.66; 0.99 -8.57 13.01; 0.75 -7.13 15.66; -1.29 -9.09 6.00; -2.78 -1.35 8.28; -1.30 -9.09 10.65; -2.77 -1.36 13.02; -1.29 -9.08 15.31"}, "run_times": ["structure search with the learned potential PET-MAD and D3 (195 atoms): 566 s on 16 vCPUs (Intel Xeon).", "r²SCAN+rVV10 relaxation of the stack in our DFT code (195 atoms): 710 s on 32 vCPUs (AMD EPYC).", "r²SCAN+rVV10 gating of the stack with frozen ions in our DFT code, 2 runs (195 atoms): 654 to 800 s each on 32 vCPUs (AMD EPYC).", "r²SCAN+rVV10 gating of the stack with relaxed ions in our DFT code (195 atoms): 2,767 s on 60 vCPUs (Intel Xeon).", "r²SCAN+rVV10 dielectric response of the bulk crystal in our DFT code (5 atoms): 19 s on 16 vCPUs (AMD EPYC)."]}